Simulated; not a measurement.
{"formula": "Sr2CaPd4Sb3", "space_group": "P-4m2", "property": "relaxed structure and formation energy", "method": {"name": "r²SCAN", "program": "dft", "known_error": "On compounds other than oxides and halides in our tests, it missed measured formation enthalpies by 0.06 eV per atom and volumes by 1.6% on average. Its competing phases and elements may have used any of our builds. Put on one zero, their energies agreed within 0.13 meV per atom in nine of ten, but about one magnetic run in fifty ended in another state."}, "notes": ["A learned potential took the relaxation's first steps, and DFT finished it. No distortion of lower symmetry was looked for, except any that an order of spins or orbitals brings, so the crystal may be unstable against one.", "The values with spin–orbit coupling rest on a further run, with no atom moved. All the others leave it out.", "The hull is built from a list of measured and predicted phases of these elements, in the same method. Most of those were relaxed by a learned potential and then loosely by DFT, which in a few left the potential's cell as it was.", "In our tests the cohesive energies of 22 transition metals missed by 0.4 eV per atom on average, and a compound carries its elements' errors in proportion.", "The states at the Fermi level are averaged over about 0.1 eV.", "A label such as Pd1 counts that element's sites, in the structure's order.", "Our list of phases has no other structure of this formula, so none was compared."], "structure": {"cell": {"a": 4.623, "c": 11.198}, "sites": [["Sr", "2g", 0, 0.5, 0.2736], ["Ca", "1a", 0, 0, 0], ["Pd", "1c", 0.5, 0.5, 0.5], ["Pd", "1d", 0, 0, 0.5], ["Pd", "2g", 0, 0.5, 0.8572], ["Sb", "1b", 0.5, 0.5, 0], ["Sb", "2g", 0, 0.5, 0.6243]], "relaxed_in": "r²SCAN", "before_relaxation": {"source": "a calculated one from the Alexandria database", "space_group": "P-4m2", "cell": {"a": 4.641, "c": 11.32}, "sites": [["Sr", "2g", 0, 0.5, 0.2733], ["Ca", "1a", 0, 0, 0], ["Pd", "1c", 0.5, 0.5, 0.5], ["Pd", "1d", 0, 0, 0.5], ["Pd", "2g", 0, 0.5, 0.8559], ["Sb", "1b", 0.5, 0.5, 0], ["Sb", "2g", 0, 0.5, 0.6245]]}}, "values": {"formation_energy_eV_per_atom": -0.902, "energy_above_hull_meV_per_atom": 47, "cohesive_energy_eV_per_atom": 3.87, "band_gap_eV": 0.0, "states_at_fermi_level_per_eV_per_atom": 0.46, "unenhanced_sommerfeld_coefficient_mJ_per_K2_per_mol_of_atoms": 1.08, "density_g_per_cm3": 6.98, "volume_Å3_per_atom": 23.93, "magnetic_order": "none", "formation_energy_with_spin_orbit_eV_per_atom": -0.896, "band_gap_with_spin_orbit_eV": 0.0, "states_at_fermi_level_with_spin_orbit_per_eV_per_atom": 0.46, "dimensions_of_bonding": 3, "is_polar": false, "nearest_neighbours_Å": {"Pd–Sb": 2.61, "Ca–Pd": 2.81, "Sr–Pd": 3.43}, "neighbours": {"Sr": "8 Pd (4 at 3.43 and 4 at 3.58 Å), 7 Sb (4 at 3.46, 2 at 3.84 and 1 at 3.93 Å) and 2 Ca at 3.84 Å", "Ca": "4 Pd at 2.81 Å, 4 Sb at 3.27 Å and 4 Sr at 3.84 Å [distorted cuboctahedron]", "Pd1 and Pd2": "4 Sb at 2.70 Å, 4 Pd at 3.27 Å and 4 Sr at 3.43 Å", "Pd3": "3 Sb (1 at 2.61 and 2 at 2.81 Å), 2 Ca at 2.81 Å and 4 Sr at 3.58 Å", "Sb1": "4 Pd at 2.81 Å, 4 Ca at 3.27 Å and 4 Sr at 3.84 Å [distorted cuboctahedron]", "Sb2": "5 Pd (1 at 2.61 and 4 at 2.70 Å) and 4 Sr at 3.46 Å [1 more Sr at 3.93 Å]"}, "lowest_mixture_of_other_formulas": [{"formula": "SrPd2Sb", "space_group": "Pna2_1", "share_of_atoms": 0.4, "formation_energy_eV_per_atom": -0.852, "structure_is_by_analogy": true}, {"formula": "CaPdSb", "space_group": "Pnma", "share_of_atoms": 0.3, "formation_energy_eV_per_atom": -1.014, "structure_is_from": "the Materials Project"}, {"formula": "SrPdSb", "space_group": "P-6m2", "share_of_atoms": 0.3, "formation_energy_eV_per_atom": -1.013, "structure_is_by_analogy": true}], "energy_above_that_mixture_meV_per_atom": 47}, "notes_on_the_results": {"notes": ["The formation energy is relative to fcc Sr (ferromagnetic in r²SCAN, unlike the real metal; the moments lower that metal by about 8 meV per Sr atom), fcc Ca, fcc Pd (ferromagnetic in r²SCAN, unlike the real metal; the moments lower that metal by about 10 meV per Pd atom) and rhombohedral Sb.", "No lower state came from starting with parallel or opposed spins."]}, "run_times": {"relaxation_and_ground_state": ["The learned potential PET-MAD, first guess at the structure, which DFT may not use (10 atoms): 15 s on 4 vCPUs (AMD EPYC).", "r²SCAN single point, 8 runs: from 14 s (10 atoms, 128 k-points, light settings) to 57 s (20 atoms, 64 k-points, spin-polarised, light settings) on 4 vCPUs (AMD EPYC), summing to 3.5 min.", "r²SCAN single point, 2 runs (20 atoms, 64 k-points, spin-polarised, light settings): 23 to 28 s each on 16 vCPUs (AMD EPYC).", "r²SCAN relaxation (10 atoms, 192 k-points, 4 steps): 12 s on 16 vCPUs (AMD EPYC).", "r²SCAN single point with band energies (10 atoms, 196 k-points, bands at 101 k-points): 18 s on 16 vCPUs (AMD EPYC).", "r²SCAN single point with density of states (10 atoms, 147 k-points, 1,176-point k-mesh for the density of states): 18 s on 16 vCPUs (AMD EPYC).", "r²SCAN+SOC single point with density of states (10 atoms, 147 k-points, 1,176-point k-mesh for the density of states): 55 s on 16 vCPUs (AMD EPYC).", "Together these used 56 vCPU-minutes."]}}